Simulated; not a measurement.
{"formula": "Cs2LiMn(CN)6", "space_group": "Fm-3m", "property": "phonon spectrum", "method": {"name": "harmonic phonons by finite displacements in r²SCAN", "program": "The DFT code for the forces and phonopy 4.13 for the interpolation, with our own scripts for the force constants and sums", "known_error": "Our tests against measurement had no spectrum whose electrons changed their state."}, "notes": ["The remaining notes are on the crystal's structure and ground state.", "r²SCAN can choose the wrong magnetic order, or give one to a crystal that really has none."], "caution": "Some of these results are doubtful; see the notes after them.", "structure": {"cell": {"a": 10.624}, "sites": [["Cs", "8c", 0.25, 0.25, 0.25], ["Li", "4a", 0, 0, 0], ["Mn", "4b", 0.5, 0.5, 0.5], ["C", "24e", 0.3154, 0, 0], ["N", "24e", 0.2058, 0, 0]], "relaxed_in": "r²SCAN", "starting_structure": "a measured one from the Crystallography Open Database"}, "values": {"has_imaginary_modes": null, "highest_frequency_cm-1": null, "mean_frequency_cm-1": null, "zero_point_energy_meV_per_atom": null, "vibrational_entropy_J_per_K_mol_atoms": null, "isochoric_heat_capacity_J_per_K_mol_atoms": null}, "ground_state": {"method": "r²SCAN", "program": "dft", "energy_above_hull_meV_per_atom": 164, "magnetic_order": "antiferromagnetic"}, "notes_on_the_results": {"notes": ["The spectrum isn't settled, since shifts of the atoms by about 0.003 Å changed the energy or the moments by more than harmonic forces allow.", "So the following numbers, which the forces give all the same, don't count as values. They may be far off, and show neither that the crystal is stable nor that it would distort. They were found by frozen waves at 4 distinct wavevectors, interpolated by phonopy from a superlattice that is at least 15 Å across. Its magnetic state has less symmetry than its space group, as has any distortion that comes with it, which can split modes, and where it makes two kinds of one named point, the softer is listed. The lowest mode is 741i cm⁻¹ at L.", "At Γ the optical modes are at 666i (×2), 38i, 38i (×2), 31, 34 (×2), 34, 35 (×2), 116 (×2), 125, 168, 168 (×2), 189, 223 (×2), 309, 311 (×2), 318 (×2), 336, 374, 388, 391 (×2), 393, 405, 415, 419 (×2), 447, 501, 518 (×2), 2158, 2161, 2161 (×2), 2190 and 2191 cm⁻¹. The whole spectrum's top is 2194 cm⁻¹.", "On the zone's boundary, where a wave doubles the cell, the lowest mode at each point is 741i cm⁻¹ at L and 711i cm⁻¹ at X.", "With every imaginary mode, which is 13.8% of all, taken as a real one of the same size, the sums over the zone give a mean frequency of 499 cm⁻¹, a zero-point energy of 92.8 meV per atom, and at 298 K an entropy of 26.9 and a heat capacity of 18.4 J/(K·mol of atoms). The lowest gap in the spectrum runs from 524 to 1997 cm⁻¹.", "The remaining notes are on the crystal's structure and ground state.", "In its magnetic order, a distortion strains the crystal by up to 0.2% and shifts atoms by up to 0.02 Å, which is averaged out in the structure that is given.", "Without a U, the gap in r²SCAN of a compound with moments on an open d shell can be several times too narrow."]}, "run_times": {"this_property": ["r²SCAN single point, 44 runs (spin-polarised): from 22 s (32 atoms, 108 k-points) to 4.9 min (64 atoms, 54 k-points) on 16 vCPUs (AMD EPYC), summing to 2.2 h.", "PBEsol+U single point, 2 runs (32 atoms, 3×3×3 k-mesh, spin-polarised): 14 to 41 s each on 4 vCPUs (AMD EPYC).", "PBEsol+U single point, 3 runs (32 atoms, spin-polarised): from 12 s (18 k-points) to 43 s (72 k-points) on 16 vCPUs (AMD EPYC), summing to 76 s.", "PBEsol+U search for the lowest filling of the orbitals, 2 runs (32 atoms, 4 k-points, spin-polarised, light settings): 4.2 to 4.9 min each on 4 vCPUs (AMD EPYC).", "PBEsol+U relaxation, 2 runs (32 atoms, spin-polarised): 29 s (18 k-points, 8 steps) and 76 s (3×3×3 k-mesh, 10 steps) on 16 vCPUs (AMD EPYC).", "PBEsol+U single point with band energies, 2 runs (32 atoms, 72 k-points, spin-polarised): 28 s (bands at 14 k-points) and 45 s (bands at 80 k-points) on 16 vCPUs (AMD EPYC).", "PBEsol+U DFPT permittivity and Born charges with their ground state (32 atoms, 24 k-points, further k-points of its own for the field's response, spin-polarised): 4.4 min on 16 vCPUs (AMD EPYC).", "phonopy, phonon spectrum and thermal properties from given force constants (16 atoms): 2 s on 4 vCPUs (Intel Xeon).", "Together these used 38 vCPU-hours."]}}